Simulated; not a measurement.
{"formula": "Y3Ru4Si12", "space_group": "Cmce", "property": "electron–phonon coupling and superconductivity", "method": {"name": "Harmonic phonons and their coupling to the electrons by linear response in PBEsol, without spin–orbit coupling, and then the isotropic Eliashberg equations, with an assumed μ* of 0.13, the conventional value (arXiv:cond-mat/9604124), which we take at the phonons' root mean square energy", "program": "dft", "known_error": "In our tests on 33 superconductors, which were without spin–orbit coupling, it missed the measured transition temperatures by a factor of about two on average, and 19 values of λ that are inferred from experiment by a factor of 1.4."}, "notes": ["The mesh of phonons stands for a supercell 11 Å wide. The electrons' smearing of 0.4 eV, with which the phonons were calculated, can hide a weak charge-density wave. For the sums over the Fermi surface, the phonons and their coupling were interpolated onto a much denser mesh.", "Our own script gets the gap at 0 K, which is Δ and not 2Δ, from the isotropic transition by Mitrović's fit, the coherence length from that gap, and the penetration depth from λ and the plasma energy, as means over directions for a crystal without defects.", "It's in PBEsol since the DFT code's linear response in r²SCAN, as we've set it up, could have outlasted the time that we give a run."], "caution": "Some of these results are doubtful; see the notes after them.", "structure": {"cell": {"a": 18.462, "b": 8.107, "c": 8.111}, "sites": [["Y", "4a", 0, 0, 0], ["Y", "8e", 0.25, 0.2467, 0.25], ["Ru", "8d", 0.1689, 0, 0], ["Ru", "8f", 0, 0.127, 0.6273], ["Si", "8d", 0.2944, 0, 0], ["Si", "8f", 0, 0.1661, 0.3342], ["Si", "16g", 0.1171, 0.004, 0.7271], ["Si", "16g", 0.1171, 0.2271, 0.5053]], "relaxed_in": "r²SCAN", "starting_structure": "a calculated one from the Materials Project"}, "values": {"electron_phonon_coupling_lambda": 0.49, "lambda_by_the_element_that_moves": {"Y": 0.1, "Ru": 0.13, "Si": 0.26}, "three_lowest_branches_share_of_lambda_percent": 2, "most_strongly_coupled_share_of_the_zone_that_gives_half_of_lambda_percent": 42, "superconducting_temperature_K": 1.5, "superconducting_temperature_at_other_mu_star_K": {"0.10": 2.7, "0.16": 0.75}, "superconducting_temperature_anisotropic_K": 1.6, "superconducting_temperature_by_mcmillans_formula_K": 1.7, "superconducting_temperature_by_allen_and_dynes_formula_K": 1.7, "superconducting_gap_meV": 0.23, "gap_spread_percent": 39, "london_penetration_depth_nm": 120, "coherence_length_nm": 190, "sommerfeld_coefficient_with_phonon_enhancement_mJ_per_K2_per_mol_of_formula_units": 16, "states_of_both_spins_at_fermi_level_per_eV_per_atom": 0.23, "plasma_energy_eV": 1.9, "root_mean_square_fermi_speed_1e6_m_per_s": 0.31, "coupling_weighted_logarithmic_mean_phonon_energy_meV": 23, "coupling_weighted_root_mean_square_phonon_energy_meV": 26, "lambda_times_mean_square_phonon_energy_meV2": 340, "phonon_energy_below_which_half_of_lambda_lies_meV": 22, "highest_phonon_energy_meV": 59}, "ground_state": {"method": "r²SCAN", "program": "dft", "energy_above_hull_meV_per_atom": 6, "magnetic_order": "none"}, "notes_on_the_results": {"notes": ["The values aren't for the structure given, but for the one to which it relaxes again in PBEsol, where its volume is 1.5% smaller.", "The density of states is averaged over much less than 0.1 eV, and a mean over that range differs from it.", "The anisotropic transition temperature is from equations that let the gap vary over the Fermi surface, and follow the density of states away from the Fermi level. At a quarter of that temperature, the middle 90% of the states at the Fermi level have gaps of 0.19 to 0.28 meV, a spread of 39% of their mean.", "With an eighth of the points on the mesh for the Fermi surface, λ comes out within 1%, and the transition within 0.1 K. The density of states on the mesh for the Fermi surface is 9% above the converged one, so λ is probably about as much too high. The figure that is given for the states at the Fermi level is the converged one, and not the mesh's. The phonons' own mesh wasn't refined. At q = (0, 0, 0.5), q = (0.5, 0.5, 0) and q = (1, 0, 0.5) in the reciprocal axes of the cell that is given, where a distortion would double the primitive cell, the phonons are merely interpolated, so an instability there could be missed."]}, "run_times": {"this_property": ["PBEsol single point (38 atoms, 3×3×3 k-mesh): 16 s on 4 vCPUs (Intel Xeon).", "PBEsol single point (38 atoms, 144 k-points): 38 s on 16 vCPUs (Intel Xeon).", "PBEsol relaxation (38 atoms, 72 k-points, 5 steps): 34 s on 16 vCPUs (Intel Xeon).", "PBEsol DFPT electron–phonon coupling with its ground state, Boltzmann resistivity and Eliashberg equations (38 atoms, 108 k-points, 4-point q-mesh, 2,048-point fine k- and q-mesh): 9.3 h on 60 vCPUs (Intel Xeon).", "Together these used 556 vCPU-hours."]}}